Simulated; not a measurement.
{"property": "hyperfine couplings of a paramagnetic defect, as ESR and ENDOR would see them", "host": "germanium", "formula": "Ge", "defect": "a vacancy of Ge next to a vacancy of Ge", "symbol": "v_Ge–v_Ge", "charge": -1, "spin_S": "1/2", "method": "Every coupling is calculated by DFT, and not measured, in the plane-wave PAW program VASP 6.6.1 (a patched build), with the tensors as in Szász, Hornos, Marsman and Gali (Phys. Rev. B 88, 075202). Each is under its method's name: the screened hybrid HSE06; DD-PBE0, an unscreened hybrid with a share of 1/ε∞ = 0.065 of exact exchange (with ε∞ from HSE06 in our DFT code); the meta-GGA r²SCAN; or the GGA PBEsol. With less exact exchange a trapped carrier tends to spread further. The cell has 216 sites, on the measured lattice (at 298 K, doi:10.1107/S0021889875010965), with one mean-value k-point, a cutoff of 280 eV and the PAW files Ge_GW. The starting structure and the spin came from an earlier search over sites, shapes and spins, in r²SCAN and HSE06 in our DFT code. HSE06 relaxed it at that spin, aiming at forces under 0.05 eV/Å. Each method was then made self-consistent at that one structure and spin, from HSE06's orbitals. To show the one k-point's error, which is probably smaller in the hybrids, PBEsol was also run on a 2×2×2 Monkhorst–Pack mesh. It leaves out the frozen core's polarisation at Ge. No quadrupole coupling is given for Ge, as the field gradient there depends too much on the PAW file or on spin–orbit coupling. The calculation is scalar-relativistic, with no spin–orbit coupling, and so has no g shift and no orbital term. It has no vibrations either. Nuclear spins, moments and abundances are from EasySpin's table, after Stone (IAEA INDC(NDS)-0658 and 0650).", "lab_check": "For nuclei other than transition-metal guests' own, the method passed its check against 73 measured couplings of 45 centres: HSE06's median error in a coupling's size was 7%, with 65 within 30%. DD-PBE0's was 7%, r²SCAN's 10% and PBEsol's 19%. HSE06's median error in 16 measured quadrupole couplings' sizes was 8%, and 58 of 71 centres had the point group of their source's model. Signs weren't checked, and many of the measured values were read from abstracts or from others' tables. Another 8 measured centres have no finished calculation.", "known_error": "In tests in HSE06 on a few centres, the largest coupling of the atom with the most spin changed by up to 7% in a cell twice as large (5 centres, in SiC, AlN, Si₃N₄ and HfO₂), by up to 3% with a higher cutoff and finer grids (9 centres), and by under 1% when relaxed further (10). In the first two of those tests, weaker couplings changed by up to 11% and 6%. All of those were at the Γ point. For five more centres in smaller cells of InGaZnO₄, In₂O₃ and ZnO, three of them at a mean-value point, the higher cutoff and finer grids changed none by over 4%. In narrower gaps the spin reaches further, and the errors are larger: for Se⁺ in Si, in PBEsol, 512 sites on a mesh changed the nearest Si's coupling by about 20%, and a weaker one by over a factor of two. Each PAW file was tested on a few small radicals or free ions, against all-electron X2C in PySCF in the same functional, with the coupling's operator by our own code. Each isotope below has VASP's error in a for the worst test with s-like spin, and for the worst with pure p or d spin, whose a comes from polarisation alone, where there was such a test. Those errors are percentages of the all-electron HSE06 value, and a positive one lies on the side away from zero. With p or d spin, much of r²SCAN's and PBEsol's difference from HSE06 in a is this error in the core's treatment, so b and the atoms' spins compare the functionals more fairly. The field gradients weren't tested in that way. Quadrupole couplings of B, Zn, Ga, Ge and In may be somewhat off. Searching 61 defects again, with three times the random moves, found a lower state at 7 of their 183 stable charges (4%).", "definitions": "Couplings are for H = S·A·I, with the state's whole spin S, and include the sign of the isotope's magnetic moment. The isotropic part a is the contact term. The axial part b is half of the dipolar principal value of largest size, so an axial tensor has a + 2b along its axis and a − b across it. At g = 2, 28.0 MHz splits a line by 1 mT. Vzz is the electric field gradient's principal value of largest size, and η is |Vxx − Vyy|/|Vzz|. In the methods other than HSE06, b and Vzz are from the principal values whose axes lie nearest to HSE06's. An atom's spin is the net spin, in electrons, of all the space that is nearer to it than to any other atom, so a vacancy's is shared among its neighbours. The parts by angular momentum are those within its PAW sphere, which misses much of a diffuse orbital and can take in some of a neighbour's. Places are in Å from the defect's middle. They and the axes are in the Cartesian frame of the primitive cell below. A small v is a vacancy.", "notes": ["Another state, with S = 3/2, was relaxed too, and in HSE06 lies 0.10 eV above this one.", "In PBEsol and PBEsol on the mesh most of the spin has spread or moved to other atoms than HSE06's, as when the level falls in a band, so the values there aren't of the same state.", "In HSE06 the opposed spins add to -0.41, with up to -0.20 on one atom. If that is a further unpaired electron, and not just polarisation, one determinant isn't a pure spin state, and these couplings lack the projection on to one, which can change them by a third or more.", "In PBEsol on the mesh a level is partly filled, or a filled one lies above an empty one, so there the state isn't a gapped ground state at this spin."], "structure_in_HSE06": {"in_words": "A 4-fold site of Ge is empty. A 4-fold site of Ge is empty. The two empty sites are 2.45 Å apart.", "atoms_as_element_x_y_z_spin": ["Ge 0.42 -1.85 2.02 0.02", "Ge -1.86 0.43 2.03 0.02", "Ge 1.93 1.93 0.47 0.18", "Ge -0.46 1.91 -1.97 0.22", "Ge 1.92 -0.46 -1.97 0.22", "Ge -1.96 -1.95 -0.52 -0.20"]}, "spin_on_all_atoms_by_element": {"HSE06": {"Ge": 1.0}, "DD-PBE0": {"Ge": 1.0}, "r²SCAN": {"Ge": 1.0}, "PBEsol": {"Ge": 1.0}, "PBEsol on the mesh": {"Ge": 1.0}}, "isotopes": {"⁷³Ge": {"I": "9/2", "γ/2π_MHz/T": -1.49, "Q_barn": -0.19, "natural_abundance_percent": 7.73, "tests_on_radicals": {"with s-like spin": {"all_electron_a_in_HSE06_MHz": -209, "VASP's_error_percent": {"HSE06": 1, "r²SCAN": -2, "PBEsol": 1}}, "with pure p spin": {"all_electron_a_in_HSE06_MHz": -60.2, "VASP's_error_percent": {"HSE06": -3, "r²SCAN": -14, "PBEsol": 0}}, "VASP's_error_in_b_in_HSE06_percent": 1}}}, "about_the_shells": "No symmetry was imposed on the runs. The approximate point group has those of the crystal's operations that keep the nearby atoms within 0.07 Å (0.2 Å in a flexible network, if its bonds match), and the main spins and their couplings within 15%, in HSE06 or on a mesh if one was run. Spins and tensors are averaged over it, since the supercell and its k-point often have less symmetry than the defect. Where they split like nuclei by more than that, the group found is too low. A shell is the nuclei of one element that lie about as far from the defect's middle and whose principal values match within about 5% of the largest, by symmetry or by chance. Its values are their mean, and its place, neighbours and axis are those of one of them. Only the defect's own atoms, those with the most spin and the most strongly coupled are given, and none that lies nearly as close to the defect's image in the next cell. The values are for one frozen structure, whose spin can be gathered on fewer atoms than ESR finds. A real centre that hops or tunnels between like distortions shows their average, and one on another of the host's sites may differ.", "approximate_point_group": "Cs", "shells": [{"nucleus": "⁷³Ge", "count": 2, "role": "the one with the most spin in HSE06", "place_Å": "-0.46 1.91 -1.97", "neighbours": "3 Ge at 2.48 to 2.50 Å", "spin_on_each_atom": {"HSE06": 0.221, "DD-PBE0": 0.129, "r²SCAN": 0.156, "PBEsol": 0.103, "PBEsol on the mesh": 0.051}, "spin_in_its_sphere_in_HSE06": {"s": 0.048, "p": 0.086, "d": 0.001}, "isotropic_a_MHz": {"HSE06": -177, "DD-PBE0": -102, "r²SCAN": -125, "PBEsol": -82.7, "PBEsol on the mesh": -37.3}, "axial_b_MHz": {"HSE06": -9.26, "DD-PBE0": -5.29, "r²SCAN": -6.76, "PBEsol": -4.06, "PBEsol on the mesh": -1.82}, "principal_values_in_HSE06_MHz": [-196, -169, -168], "axis_of_b_in_HSE06": "0.58 -0.56 0.59"}, {"nucleus": "⁷³Ge", "count": 1, "place_Å": "1.93 1.93 0.47", "from_the_nearest_atom_with_the_most_spin_Å": 3.42, "neighbours": "3 Ge at 2.48 to 2.50 Å", "spin_on_each_atom": {"HSE06": 0.18, "DD-PBE0": 0.02, "r²SCAN": 0.043, "PBEsol": 0.009, "PBEsol on the mesh": 0.049}, "spin_in_its_sphere_in_HSE06": {"s": 0.038, "p": 0.068, "d": 0.002}, "isotropic_a_MHz": {"HSE06": -141, "DD-PBE0": -13.1, "r²SCAN": -36.9, "PBEsol": -2.83, "PBEsol on the mesh": -40.7}, "axial_b_MHz": {"HSE06": -7.55, "DD-PBE0": -0.56, "r²SCAN": -1.69, "PBEsol": -0.09, "PBEsol on the mesh": -1.82}, "principal_values_in_HSE06_MHz": [-156, -133, -133], "axis_of_b_in_HSE06": "0.57 0.57 0.60"}, {"nucleus": "⁷³Ge", "count": 1, "place_Å": "-1.96 -1.95 -0.52", "from_the_nearest_atom_with_the_most_spin_Å": 4.39, "neighbours": "3 Ge at 2.47 to 2.49 Å", "spin_on_each_atom": {"HSE06": -0.197, "DD-PBE0": -0.015, "r²SCAN": -0.047, "PBEsol": 0.0, "PBEsol on the mesh": 0.055}, "spin_in_its_sphere_in_HSE06": {"s": -0.034, "p": -0.088, "d": 0.001}, "isotropic_a_MHz": {"HSE06": 123, "DD-PBE0": 11.1, "r²SCAN": 27.6, "PBEsol": 2.94, "PBEsol on the mesh": -37.7}, "axial_b_MHz": {"HSE06": 8.98, "DD-PBE0": 0.77, "r²SCAN": 2.23, "PBEsol": 0.16, "PBEsol on the mesh": -2.19}, "principal_values_in_HSE06_MHz": [140, 114, 113], "axis_of_b_in_HSE06": "0.56 0.56 0.62"}, {"nucleus": "⁷³Ge", "count": 2, "place_Å": "-1.86 0.43 2.03", "from_the_nearest_atom_with_the_most_spin_Å": 4.49, "neighbours": "3 Ge at 2.47 to 2.54 Å", "spin_on_each_atom": {"HSE06": 0.022, "DD-PBE0": 0.07, "r²SCAN": 0.071, "PBEsol": 0.069, "PBEsol on the mesh": 0.044}, "spin_in_its_sphere_in_HSE06": {"s": 0.006, "p": 0.009, "d": -0.001}, "isotropic_a_MHz": {"HSE06": -23.2, "DD-PBE0": -61.8, "r²SCAN": -64.9, "PBEsol": -61.2, "PBEsol on the mesh": -35.0}, "axial_b_MHz": {"HSE06": -1.0, "DD-PBE0": -2.76, "r²SCAN": -2.98, "PBEsol": -2.61, "PBEsol on the mesh": -1.52}, "principal_values_in_HSE06_MHz": [-25.2, -22.6, -21.7], "axis_of_b_in_HSE06": "0.75 -0.28 -0.60"}, {"nucleus": "⁷³Ge", "count": 2, "place_Å": "-2.01 3.43 -0.73", "from_the_nearest_atom_with_the_most_spin_Å": 2.5, "neighbours": "4 Ge at 2.45 to 2.50 Å", "spin_on_each_atom": {"HSE06": 0.058, "DD-PBE0": 0.047, "r²SCAN": 0.05, "PBEsol": 0.041, "PBEsol on the mesh": 0.017}, "spin_in_its_sphere_in_HSE06": {"s": 0.005, "p": 0.025, "d": 0.001}, "isotropic_a_MHz": {"HSE06": -16.8, "DD-PBE0": -12.8, "r²SCAN": -15.7, "PBEsol": -11.2, "PBEsol on the mesh": -3.77}, "axial_b_MHz": {"HSE06": -2.85, "DD-PBE0": -2.32, "r²SCAN": -2.61, "PBEsol": -1.99, "PBEsol on the mesh": -0.7}, "principal_values_in_HSE06_MHz": [-22.5, -14.3, -13.6], "axis_of_b_in_HSE06": "0.63 -0.51 -0.58"}, {"nucleus": "⁷³Ge", "count": 2, "place_Å": "3.45 0.74 2.05", "from_the_nearest_atom_with_the_most_spin_Å": 4.48, "neighbours": "4 Ge at 2.45 to 2.50 Å", "spin_on_each_atom": {"HSE06": 0.042, "DD-PBE0": 0.012, "r²SCAN": 0.017, "PBEsol": 0.009, "PBEsol on the mesh": 0.014}, "spin_in_its_sphere_in_HSE06": {"s": 0.004, "p": 0.019, "d": 0.001}, "isotropic_a_MHz": {"HSE06": -12.2, "DD-PBE0": -4.45, "r²SCAN": -6.69, "PBEsol": -3.49, "PBEsol on the mesh": -3.88}, "axial_b_MHz": {"HSE06": -2.24, "DD-PBE0": -0.69, "r²SCAN": -0.96, "PBEsol": -0.57, "PBEsol on the mesh": -0.64}, "principal_values_in_HSE06_MHz": [-16.7, -10.3, -9.65], "axis_of_b_in_HSE06": "0.58 -0.49 0.65"}, {"nucleus": "⁷³Ge", "count": 2, "place_Å": "-2.06 0.71 -3.47", "from_the_nearest_atom_with_the_most_spin_Å": 2.5, "neighbours": "4 Ge at 2.45 to 2.50 Å", "spin_on_each_atom": {"HSE06": 0.048, "DD-PBE0": 0.016, "r²SCAN": 0.021, "PBEsol": 0.012, "PBEsol on the mesh": 0.015}, "spin_in_its_sphere_in_HSE06": {"s": 0.003, "p": 0.022, "d": 0.001}, "isotropic_a_MHz": {"HSE06": -11.0, "DD-PBE0": -2.12, "r²SCAN": -3.62, "PBEsol": -1.46, "PBEsol on the mesh": -4.0}, "axial_b_MHz": {"HSE06": -2.43, "DD-PBE0": -0.73, "r²SCAN": -1.06, "PBEsol": -0.51, "PBEsol on the mesh": -0.63}, "principal_values_in_HSE06_MHz": [-15.9, -8.99, -8.18], "axis_of_b_in_HSE06": "0.65 0.51 0.57"}, {"nucleus": "⁷³Ge", "count": 2, "place_Å": "1.98 -3.38 0.71", "from_the_nearest_atom_with_the_most_spin_Å": 3.97, "neighbours": "4 Ge at 2.45 to 2.54 Å", "spin_on_each_atom": {"HSE06": 0.024, "DD-PBE0": 0.031, "r²SCAN": 0.031, "PBEsol": 0.03, "PBEsol on the mesh": 0.015}, "spin_in_its_sphere_in_HSE06": {"s": 0.003, "p": 0.009}, "isotropic_a_MHz": {"HSE06": -9.02, "DD-PBE0": -10.6, "r²SCAN": -12.0, "PBEsol": -10.3, "PBEsol on the mesh": -4.62}, "axial_b_MHz": {"HSE06": -1.2, "DD-PBE0": -1.46, "r²SCAN": -1.58, "PBEsol": -1.41, "PBEsol on the mesh": -0.61}, "principal_values_in_HSE06_MHz": [-11.4, -7.88, -7.77], "axis_of_b_in_HSE06": "-0.59 0.45 0.67"}], "agreement_between_methods": {"about": "Each is against HSE06. The overlap is 1 − Σ|s − s′|/Σ(|s| + |s′|) over all atoms, and is 1 where their spins are the same. The counts and the mean are over the shells above that have a principal value of 5 MHz or more in HSE06, and the mean is of the changes' sizes, in the principal value whose axis lies nearest to that of HSE06's largest.", "DD-PBE0": {"overlap_of_the_atoms'_spins": 0.55, "shells_with_the_same_sign_of_a": "8 of 8", "same_strongest_shell": true, "mean_change_in_the_largest_principal_value_percent": 72}, "r²SCAN": {"overlap_of_the_atoms'_spins": 0.65, "shells_with_the_same_sign_of_a": "8 of 8", "same_strongest_shell": true, "mean_change_in_the_largest_principal_value_percent": 64}, "PBEsol": {"overlap_of_the_atoms'_spins": 0.47, "shells_with_the_same_sign_of_a": "8 of 8", "same_strongest_shell": true, "mean_change_in_the_largest_principal_value_percent": 77}}, "host_crystal": {"space_group": "Fd-3m", "primitive_cell_Å": ["0.0000 2.8289 -2.8289", "-2.8285 -2.8288 0.0000", "0.0000 2.8289 2.8289"], "supercell_matrix": [[3, 6, 3], [3, 0, 3], [3, 0, -3]], "nearest_image_Å": 17}, "run_times": ["a rough start in PBEsol or PBEsol+U, an HSE06 relaxation, and the couplings in HSE06 and then in the three other methods, and in PBEsol on a mesh, in VASP (214 atoms): 8,073 s on 32 vCPUs (Intel Xeon).", "a rough start in PBEsol or PBEsol+U and an HSE06 relaxation of the other state, in VASP (214 atoms): 2,412 s on 32 vCPUs (AMD EPYC)."]}